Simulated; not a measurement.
{"formula": "CmPt2", "space_group": "Fd-3m", "property": "altermagnetism and spin splitting", "method": {"name": "r²SCAN", "program": "dft", "known_error": "Its classing of a given order agreed with a second analysis for all 137 antiferromagnets in our tests, so it is as sure as the calculated order and structure."}, "notes": ["These values belong to the calculated collinear order, which may well not be the real one, and another order would have others.", "The values leave out spin–orbit coupling.", "The remaining notes are on the crystal's structure and ground state.", "Nearly all the compounds of Cm from which the hull is built are copies of like elements' compounds, so a missing competing phase is likelier than usual.", "r²SCAN can choose the wrong magnetic order in a metal."], "structure": {"origin_choice": 2, "cell": {"a": 7.706}, "sites": [["Cm", "8a", 0.125, 0.125, 0.125], ["Pt", "16d", 0.5, 0.5, 0.5]], "relaxed_in": "r²SCAN", "starting_structure": "a measured one from the Crystallography Open Database"}, "values": {"is_altermagnet": false, "largest_spin_moment_within_a_sphere_μB": 6.87}, "ground_state": {"method": "r²SCAN", "program": "dft", "energy_above_hull_meV_per_atom": 0, "magnetic_order": "antiferromagnetic"}, "notes_on_the_results": {"notes": ["In the calculated order, spins are opposed in 3/4 of the Cm–Cm pairs at 3.34 Å. The real crystal's pattern can be another.", "It isn't an altermagnet, since a translation takes one spin's atoms to the other's, which makes the two spins' bands the same at every k-point. None of the orders that were searched is one."]}}